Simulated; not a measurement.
{"formula": "ZrRh2Au", "space_group": "P4/mmm", "property": "magnetic moments under pressure", "method": {"name": "r²SCAN, from cells of slightly less and more volume with the shape and atoms relaxed, at 0 K", "program": "dft", "known_error": "In our tests of r²SCAN on three strongly magnetic metals, the net moment's fall with pressure was within 12% of the measured one in two of them, but three times too small in YFe₂, and in 29 crystals whose d ln m/d ln V was 1 or more, another meta-GGA found no magnetic order in half, and typically differed by a factor of two in the rest."}, "notes": ["The values leave out spin–orbit coupling."], "caution": "The crystal's structure or ground state is in some doubt; see the notes after the results.", "structure": {"cell": {"a": 4.094, "c": 3.814}, "sites": [["Zr", "1a", 0, 0, 0], ["Rh", "2e", 0, 0.5, 0.5], ["Au", "1c", 0.5, 0.5, 0]], "relaxed_in": "r²SCAN", "starting_structure": "a calculated one from the Alexandria database"}, "values": {"log_moment_slope_with_log_volume": 5.11, "hydrostatic_bulk_modulus_GPa": 209}, "ground_state": {"method": "r²SCAN", "program": "dft", "energy_above_hull_meV_per_atom": 0, "magnetic_order": "ferromagnetic", "kind_of_order_is_decided_in_this_method": false}, "notes_on_the_results": {"notes": ["With 2% less and more volume (steps of 0.02 in ln V), and the shape and atoms relaxed, in the same magnetic order, the pressure changes by +4.38 and −3.98 GPa, which is a bulk modulus of 209 GPa. Each 1% of volume changes a by 0.35% and c by 0.30%.", "The integral of the spin density's size, which is 0.14 μB per atom, changes by −11.73% when squeezed and by +8.71% when stretched, so d ln m/d ln V is 5.11. The net moment changes by −0.038 and +0.025 μB per formula unit.", "The remaining notes are on the crystal's structure and ground state.", "The magnetic order is undecided, since the lowest states are too close to rank with confidence. DFT often gives a metal weak moments that the real one lacks, so this one's may not be real."]}, "run_times": {"this_property": ["r²SCAN relaxation in a fixed cell, 5 runs (4 atoms, 3,072 k-points, spin-polarised, 1 step): 11 to 15 s each on 16 vCPUs (AMD EPYC), summing to 66 s."]}}